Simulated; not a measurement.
{"material": "P6₃/mmc Cr₂AlC(10-10) on Im-3m Nb(110)", "family": "joints between two conductors", "design": {"substrate": "Nb", "film": "Cr2AlC", "fit": 1}, "method": "One abrupt interface between two stoichiometric slabs in vacuum, at 0 K, with the film strained to the substrate. Indices are on the axes of each space group's standard setting. Each crystal was relaxed beforehand in r²SCAN+rVV10 in VASP. The learned potential PET-MAD ranked its faces and endings, and with D3 chose the arrangement, and but for magnetic metals and some other magnets set the film's thinning and inner displacements and each slab's far face, which DFT holds as they are. r²SCAN+rVV10 in our DFT code (PAW, 480 eV, dipole correction) relaxed up to 6 Å on each side of the interface, and the same atoms of each slab alone, for up to three pairs of endings. The values are those of the pair with the highest work of separation less the cost of its two cuts, which is the potential's less what the bare slabs gain in DFT.", "check_against_measurements": {"summary": "The works were compared with published values for 30 pairs. The 6 pairs of solid elements, whose values rest on estimated surface energies, were 0.27 J/m² off (root mean square), but the 24 of a metal on a carbide, nitride or boride, mostly measured as liquid drops and then raised by 28% (the median by which the solid metals' calculated surface energies exceed their liquids' measured surface tensions), were 1.3 J/m² too high on average, and their differences hardly beat predicting none (1.15 against 1.26 J/m²). The work functions of 41 faces, nearly all of elements, were 0.31 eV off, and 0.11 eV too low on average. Works between other compounds, and the distance, are unchecked. About a fifth of the library was added after this comparison: most of its magnets, ordered alloys and semimetals, every crystal of over 24 atoms, and those with Pr, Nd or a noble gas.", "properties": {"work of separation": {"bar": "missed, with an error in a change of 1.18 J/m², against a bar of 0.45 and 1.44 for predicting no change", "least_change_taken_as_resolved": "1.45 J/m²"}, "contact potential": {"bar": "missed, with an error in a change of 0.41 eV, against a bar of 0.30 and 0.82 for predicting no change", "least_change_taken_as_resolved": "0.45 eV"}}}, "warnings": ["Cr₂AlC is taken to have no magnetic order, and so has no spin here, whether or not r²SCAN would give it a moment.", "Nothing tests how far the two crystals would react in time, or whether this interface could be grown. Other faces, endings or oxygen contents can give very different values."], "substrate": {"formula": "Nb", "space_group": "Im-3m", "lattice_lengths_A": [3.294, 3.294, 3.294], "face": "(110)", "cells_in_the_ending": 1, "outer_planes_before_relaxing": "Nb, Nb at 2.3 Å", "bare_work_function_eV": 4.68}, "film": {"formula": "Cr2AlC", "space_group": "P6_3/mmc", "lattice_lengths_A": [2.824, 2.824, 12.603], "face": "(10-10)", "cells_in_the_ending": 1, "outer_planes_before_relaxing": "Al, Cr₂ at 0.8 Å, C₂ at 1.6 Å, Cr₂Al at 2.4 Å", "on_the_relaxed_bare_face": "each element's outermost atom lies at a depth of 0.0 Å for Al, 1.0 Å for Cr and 1.5 Å for C", "note": "The lattice lengths are the unstrained crystal's, and the bare levels the strained film's.", "bare_work_function_eV": 4.43}, "fit": "2 cells of Cr₂AlC(10-10) on 9 of Nb(110), with [1-210] along [1-13], in 69.1 Å² and 125 atoms; the film is strained by +1.2% and −4.1% in the plane and +1.5% along its normal", "values": {"work_of_separation_J_per_m2": 3.4, "shortest_distance_across_A": 2.22, "contact_potential_eV": -0.25}, "standard_errors": {}, "definitions": {"work_of_separation_J_per_m2": "The energy to part the interface into two relaxed slabs, with the film still strained.", "shortest_distance_across_A": "The shortest distance between an atom of the substrate and one of the film.", "contact_potential_eV": "The film's work function less the substrate's, on the bare faces that join."}, "search": ["the learned potential PET-MAD, with D3's dispersion, relaxed 32 placings, and has a work of separation of 3.56 J/m² for this one", "Cr₂AlC ends, before relaxing and in one cell of its face, in Al, Cr₂ at 0.8 Å, C₂ at 1.6 Å, Cr₂Al at 2.4 Å"], "other_endings": [], "bonding": "shortest distance across 2.22 Å (C–Nb, the film's atom first); contacts within 1.17 times their covalent radii and 0.7 Å of both atoms' shortest: C–Nb 11.6 per nm² at 2.22–2.68 Å, Cr–Nb 8.7 per nm² at 2.42–2.84 Å, Al–Nb 8.7 per nm² at 2.56–2.91 Å", "structure": {"cell_A": [[0.951, 5.379, 0.0], [-12.363, 2.69, 0.0], [0.0, 0.0, 38.4]], "symbols": "Nb Nb Nb Nb Nb Nb Nb Nb Nb Nb Nb Nb Nb Nb Nb Nb Nb Nb Nb Nb Nb Nb Nb Nb Nb Nb Nb Nb Nb Nb Nb Nb Nb Nb Nb Nb Nb Nb Nb Nb Nb Nb Nb Nb Nb Al Cr Cr C C Cr Cr Al Cr Cr Al C C Cr Cr Al Cr Cr Al C C Cr Cr Al Cr Cr Al C C Cr Cr Al Cr Cr Al C C Cr Cr Al Al Cr Cr C C Cr Cr Al Cr Cr Al C C Cr Cr Al Cr Cr Al C C Cr Cr Al Cr Cr Al C C Cr Cr Al Cr Cr Al C C Cr Cr Al", "substrate_atoms": 45, "positions_from_the_learned_potential_A": [[-9.51, 2.69, 7.65], [-8.56, 4.03, 9.87], [-9.51, 2.69, 12.22], [-8.48, 4.05, 14.32], [-9.51, 2.69, 16.24], [-10.46, 5.38, 7.65], [-9.51, 6.72, 9.87], [-10.46, 5.38, 12.22], [-9.59, 6.7, 14.32], [-10.58, 5.27, 16.51], [-6.66, 2.69, 7.65], [-5.71, 4.03, 9.87], [-6.66, 2.69, 12.22], [-5.51, 4.06, 14.62], [-6.58, 2.87, 16.75], [-7.61, 5.38, 7.65], [-6.66, 6.72, 9.87], [-7.61, 5.38, 12.22], [-6.48, 6.74, 14.4], [-7.49, 5.49, 16.52], [-3.81, 2.69, 7.65], [-2.86, 4.03, 9.87], [-3.8, 2.69, 12.22], [-2.86, 4.04, 14.93], [-3.74, 2.72, 17.67], [-4.76, 5.38, 7.65], [-4.76, 1.34, 9.87], [-4.75, 5.38, 12.22], [-4.63, 1.35, 14.85], [-4.78, 5.4, 17.42], [0.95, 5.38, 7.65], [-11.41, 4.03, 9.87], [0.0, 0.0, 12.22], [-11.58, 4.02, 14.4], [0.87, 5.2, 16.75], [-0.95, 2.69, 7.65], [-0.0, 4.03, 9.87], [-0.95, 2.69, 12.22], [-0.2, 4.02, 14.61], [-0.93, 2.68, 17.41], [-1.9, 5.38, 7.65], [-1.9, 1.34, 9.87], [-1.9, 5.38, 12.22], [-2.02, 1.35, 14.85], [-1.97, 5.36, 17.64], [-2.63, 5.38, 30.75], [-5.33, 1.77, 29.83], [-1.34, 0.91, 29.83], [0.57, 4.71, 29.37], [-5.82, 6.04, 29.37], [-7.45, 2.19, 28.4], [-11.59, 3.18, 28.39], [-3.34, 1.34, 28.39], [-4.68, 5.84, 27.63], [-0.57, 4.91, 27.63], [-8.81, 6.73, 27.71], [-0.22, 0.67, 26.8], [-6.47, 2.01, 26.8], [-7.28, 3.56, 25.95], [-11.3, 4.5, 25.95], [-3.1, 2.69, 25.99], [-5.38, 1.81, 25.17], [-1.32, 0.87, 25.17], [-9.52, 2.69, 25.14], [0.46, 4.7, 24.35], [-5.72, 6.05, 24.35], [-7.47, 2.21, 23.51], [-11.58, 3.16, 23.51], [-3.34, 1.34, 23.54], [-4.62, 5.83, 22.74], [-0.64, 4.93, 22.72], [-8.8, 6.73, 22.79], [-0.35, 0.69, 21.86], [-6.34, 1.99, 21.86], [-7.24, 3.55, 21.14], [-11.39, 4.52, 21.1], [-3.06, 2.68, 20.98], [-5.33, 1.87, 20.17], [-1.35, 0.82, 20.16], [-9.52, 2.69, 20.52], [-0.08, 4.74, 18.69], [-5.59, 5.98, 19.4], [-7.49, 2.16, 18.85], [-11.55, 3.21, 18.86], [-8.89, 6.69, 18.36], [-3.1, 2.69, 30.75], [-4.86, 4.46, 29.83], [-0.87, 3.6, 29.83], [0.09, 2.02, 29.37], [-6.29, 3.35, 29.37], [-6.98, 4.88, 28.4], [-11.12, 5.87, 28.39], [-2.86, 4.03, 28.39], [-5.16, 3.15, 27.63], [-1.05, 2.22, 27.63], [-9.29, 4.04, 27.71], [0.25, 3.36, 26.8], [-5.99, 4.7, 26.8], [-6.81, 6.25, 25.95], [-10.82, 7.19, 25.95], [-2.63, 5.38, 25.99], [-4.9, 4.5, 25.17], [-0.84, 3.56, 25.17], [-9.05, 5.38, 25.14], [-0.02, 2.01, 24.35], [-6.2, 3.36, 24.35], [-7.01, 4.9, 23.51], [-11.1, 5.85, 23.51], [-2.87, 4.03, 23.54], [-5.09, 3.13, 22.73], [-1.11, 2.23, 22.74], [-9.29, 4.03, 22.79], [0.15, 3.39, 21.9], [-5.89, 4.68, 21.9], [-6.71, 6.24, 21.1], [-10.86, 7.2, 21.14], [-2.67, 5.39, 20.98], [-4.88, 4.39, 20.26], [-0.86, 3.68, 20.26], [-9.04, 5.38, 20.56], [-0.13, 2.09, 19.4], [-5.65, 3.33, 18.7], [-6.99, 4.74, 19.0], [-11.1, 6.02, 19.01], [-9.2, 4.07, 18.37]], "relaxed_positions_A": [[-9.51, 2.69, 7.65], [-8.56, 4.03, 9.87], [-9.51, 2.69, 12.22], [-8.48, 4.06, 14.32], [-9.51, 2.69, 16.24], [-10.46, 5.38, 7.65], [-9.51, 6.72, 9.87], [-10.46, 5.38, 12.22], [-9.59, 6.7, 14.32], [-10.63, 5.26, 16.54], [-6.66, 2.69, 7.65], [-5.71, 4.03, 9.87], [-6.66, 2.69, 12.22], [-5.49, 4.03, 14.64], [-6.59, 2.88, 16.76], [-7.61, 5.38, 7.65], [-6.66, 6.72, 9.87], [-7.61, 5.38, 12.22], [-6.49, 6.73, 14.4], [-7.44, 5.5, 16.54], [-3.81, 2.69, 7.65], [-2.86, 4.03, 9.87], [-3.8, 2.69, 12.22], [-2.86, 4.03, 14.87], [-3.78, 2.72, 17.6], [-4.76, 5.38, 7.65], [-4.76, 1.34, 9.87], [-4.75, 5.38, 12.22], [-4.62, 1.33, 14.82], [-4.75, 5.44, 17.42], [0.95, 5.38, 7.65], [-11.41, 4.03, 9.87], [0.0, 0.0, 12.22], [-11.58, 4.03, 14.4], [0.87, 5.19, 16.76], [-0.95, 2.69, 7.65], [-0.0, 4.03, 9.87], [-0.95, 2.69, 12.22], [-0.22, 4.04, 14.64], [-0.97, 2.63, 17.42], [-1.9, 5.38, 7.65], [-1.9, 1.34, 9.87], [-1.9, 5.38, 12.22], [-2.05, 1.36, 14.82], [-1.94, 5.35, 17.59], [-2.62, 5.38, 30.82], [-5.32, 1.77, 29.89], [-1.34, 0.92, 29.89], [0.57, 4.72, 29.43], [-5.81, 6.04, 29.43], [-7.45, 2.2, 28.46], [-11.59, 3.19, 28.45], [-3.33, 1.35, 28.45], [-4.68, 5.85, 27.69], [-0.57, 4.91, 27.7], [-8.8, 6.73, 27.77], [-0.22, 0.67, 26.86], [-6.46, 2.02, 26.86], [-7.28, 3.57, 26.02], [-11.29, 4.5, 26.02], [-3.1, 2.69, 26.05], [-5.37, 1.82, 25.23], [-1.31, 0.87, 25.23], [-9.52, 2.69, 25.2], [0.47, 4.71, 24.41], [-5.72, 6.05, 24.42], [-7.46, 2.21, 23.57], [-11.58, 3.17, 23.57], [-3.34, 1.34, 23.59], [-4.62, 5.83, 22.8], [-0.63, 4.93, 22.78], [-8.8, 6.73, 22.84], [-0.33, 0.69, 21.93], [-6.35, 1.99, 21.93], [-7.21, 3.55, 21.19], [-11.41, 4.53, 21.14], [-3.04, 2.67, 20.94], [-5.37, 1.9, 20.21], [-1.31, 0.79, 20.21], [-9.52, 2.69, 20.55], [-0.05, 4.78, 18.74], [-5.59, 5.97, 19.44], [-7.48, 2.15, 18.89], [-11.55, 3.22, 18.89], [-8.88, 6.69, 18.37], [-3.09, 2.69, 30.82], [-4.85, 4.46, 29.89], [-0.86, 3.6, 29.89], [0.1, 2.03, 29.43], [-6.28, 3.35, 29.43], [-6.97, 4.89, 28.46], [-11.11, 5.88, 28.45], [-2.85, 4.04, 28.45], [-5.15, 3.16, 27.69], [-1.04, 2.22, 27.7], [-9.28, 4.04, 27.77], [0.26, 3.36, 26.86], [-5.98, 4.71, 26.86], [-6.8, 6.26, 26.02], [-10.81, 7.19, 26.02], [-2.62, 5.38, 26.05], [-4.89, 4.51, 25.23], [-0.83, 3.56, 25.23], [-9.04, 5.38, 25.2], [-0.01, 2.02, 24.41], [-6.19, 3.36, 24.42], [-6.99, 4.9, 23.57], [-11.1, 5.86, 23.57], [-2.86, 4.03, 23.59], [-5.1, 3.14, 22.78], [-1.11, 2.24, 22.8], [-9.29, 4.03, 22.84], [0.16, 3.4, 21.94], [-5.88, 4.67, 21.94], [-6.68, 6.22, 21.14], [-10.87, 7.21, 21.19], [-2.68, 5.4, 20.94], [-4.91, 4.35, 20.26], [-0.82, 3.71, 20.26], [-9.04, 5.38, 20.59], [-0.14, 2.1, 19.43], [-5.67, 3.29, 18.74], [-7.0, 4.76, 19.02], [-11.08, 6.0, 19.02], [-9.2, 4.07, 18.37]], "largest_force_eV_per_A": 0.045}, "run_times": ["structure search with the learned potential PET-MAD and D3 (125 atoms): 142 s on 16 vCPUs (Intel Xeon).", "r²SCAN+rVV10 relaxation of a slab in our DFT code, 3 runs (45 to 125 atoms): 22 to 338 s each on 16 vCPUs (AMD EPYC, Intel Xeon).", "r²SCAN+rVV10 single point of a slab in our DFT code, 3 runs (45 to 125 atoms): 90 to 376 s each on 16 vCPUs (Intel Xeon)."]}